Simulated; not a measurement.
{"step": "CH2CH* → CH2* + CH*", "face": "Rh(100)", "about": "Part of a network of reactions for the thermal atomic layer deposition of Rh on itself. The slab was cut from the crystal at rev-vdW-DF2's lattice (a = 3.811 Å), and is 7.6 Å thick, with its lowest 60% of atoms held. In rev-vdW-DF2 its surface energy is 14% above that of the lowest face that was tried, (111). In rev-vdW-DF2's tests of this slab with Cl, CO and an adatom, a finer k-mesh than the energies' moved an energy of adsorption by up to 0.01 eV (0.6%), a wider cell (where the site was the same) by 0.007 eV (0.4%), and more held layers by 0.02 eV (1.1%), where the percentages are of those energies' mean size.", "method": "Plane-wave PAW DFT in our DFT code. rev-vdW-DF2 made the structures and vibrations, from starts that learned potentials proposed, and r²SCAN+rVV10, optB88-vdW and RPBE are single points on those structures. optB88-vdW is close kin to rev-vdW-DF2, so their agreement shows little, and RPBE has no dispersion, so it binds large fragments too weakly. A star marks what is adsorbed. Each fragment is alone in its cell on a clean face, where a film that grows is crowded and rough. Energies are electronic, with no zero-point energy unless they say so. The slab is Rh80, with its lowest 48 atoms held, in a cell of 1.16 nm² by 22.5 Å, with a dipole correction. Its k-mesh is 2×2 shifted for structures and 3×3 for energies, which are extrapolated from a Gaussian smearing of 0.2 eV. Each energy had a search for lower electronic states. rev-vdW-DF2's also tested for a magnet, and the other methods have spin only where it found one. Wavenumbers are with the slab held still, so by the reduced mass the stretch of a bond to one of its atoms is too low, by up to about half where that atom is much the lighter. Reactants and products are each at their lowest found, and apart, from runs that aren't among those timed here. Atoms count as bonded within 1.22 times the sum of their covalent radii plus 0.1 Å, and hollows of different stacking aren't told apart.", "search": "The learned potential PET-MAD began 18 scans and 40 guesses with the bonds half made, and refined the lowest, which it also tried at 24 other places. Another learned potential climbed from 32 copies of the lowest tops. DFT tried 2 of the lowest paths, and a lower one may exist. Moves between sites and conformers are taken to be faster than the step. One calculator jumped between all these structures, which is the likely cause of any warning on its trajectory's energy.", "known_errors": ["Against 15 barriers of small molecules on Ru, Rh, Ir and NiAl, derived from measurements (three are those of functionals that match molecular beams, one of them RPBE), the mean absolute error was 0.41 eV (46% of the mean size) in rev-vdW-DF2, 0.50 (55%) in r²SCAN+rVV10, 0.35 (39%) in optB88-vdW and 0.16 (18%) in RPBE. On average rev-vdW-DF2 put the 7 from the gas 0.56 eV (77%) too low, the 5 splittings on the surface 0.29 eV (31%) too low and the 3 recombinations 0.28 eV (22%) too high. In rev-vdW-DF2, 29 differences between them of over 0.2 eV (0.87 on average) were 58% off, and 86% had the right sign. So rev-vdW-DF2 missed our pass mark (0.2 eV and 25%, with differences under 50% off and 85% right in sign). RPBE met it. Trends between faces are barely tested. No measured case had a halogen, a precursor or a large ligand, or was on Mo or a silicide.", "A random 162 steps were searched again on PET-MAD alone, about three times as hard and from another seed. In rev-vdW-DF2 its top was over 0.1 eV lower (about 14% of a typical barrier) in 24, and that much higher in 11. Only 10 of the lower ones were converged saddles that lead to the products, and those were at most 0.5 eV lower.", "As a test of the program alone, VASP made r²SCAN+rVV10 single points on the same structures for 1099 steps of smaller fragments without spin. Its barriers differed from our DFT code's by a mean 0.004 eV (0.6% of their mean size), and by at most 0.03."], "outcome": "The top is a saddle that was converged on DFT's forces, with a negative curvature along its mode. DFT relaxations from its two sides gave the structures before and after it. Those could stop at 0.05 eV/Å, so either may be a shelf and no true minimum.", "top_above_the_reactants_eV": {"rev-vdW-DF2": 1.08, "r²SCAN+rVV10": 1.09, "optB88-vdW": 1.06, "RPBE": 1.05, "range": "0.04 eV, 4% of their mean size (0.03 eV without RPBE)"}, "reaction_energy_eV": {"rev-vdW-DF2": -0.38, "r²SCAN+rVV10": -0.52, "optB88-vdW": -0.25, "RPBE": -0.3, "range": "0.27 eV, 74% of their mean size (0.27 eV without RPBE)", "signs": "agree"}, "rates": {"about": "By transition-state theory, at kT/h over the highest in free energy of the top and the two sides, with no tunnelling, diffusion or count of equivalent paths. Where two fragments meet, a constant is per site, and is to be multiplied by both coverages. The adsorbate's atoms vibrate harmonically on a rigid slab, with imaginary modes and those under 50 cm⁻¹ raised to that, which understates the entropy of what is loosely bound.", "°C": [200, 300, 400], "forward": {"rev-vdW-DF2_zero_point_change_to_the_top_eV": -0.02, "rev-vdW-DF2_prefactor_over_the_top_at_300_°C_per_s": "9.1e+12", "log10_rate_constant_per_s": {"rev-vdW-DF2": [1.5, 3.6, 5.0], "r²SCAN+rVV10": [1.5, 3.6, 5.0], "optB88-vdW": [1.8, 3.8, 5.2], "RPBE": [1.9, 3.9, 5.3], "range": [0.4, 0.3, 0.3], "range_without_RPBE": [0.3, 0.2, 0.2]}}, "backward": {"rev-vdW-DF2_zero_point_change_to_the_top_eV": 0.1, "rev-vdW-DF2_prefactor_over_the_top_at_300_°C_per_s": "5.5e+12", "log10_rate_constant_per_s": {"rev-vdW-DF2": [-3.9, -1.0, 1.0], "r²SCAN+rVV10": [-5.4, -2.3, 0.0], "optB88-vdW": [-2.2, 0.4, 2.2], "RPBE": [-2.6, 0.0, 1.9], "range": [3.2, 2.7, 2.2], "range_without_RPBE": [3.2, 2.7, 2.2]}}}, "in_rev-vdW-DF2": {"apart": {"CH2CH*": "C to 2 Rh (×2); H to 1 Rh", "CH2*": "C to 4 Rh; H to 2 Rh", "CH*": "C to 4 Rh"}, "along_the_path": {"before": {"eV_against_the_top_on_the_structures_mesh": -0.94, "parting_C1–C3_Å": 1.43, "bonded": "C to 2 Rh (×2); H to 1 Rh"}, "top": {"eV_against_the_top_on_the_structures_mesh": 0.0, "parting_C1–C3_Å": 1.99, "bonded": "C to 2 Rh (×2)"}, "after": {"eV_against_the_top_on_the_structures_mesh": -1.32, "parting_C1–C3_Å": 3.24, "bonded": "C to 4 Rh; C to 2 Rh"}}, "at_the_top": {"bonds_to_the_slab_Å": {"C1–Rh(s)": [1.91, 1.93], "C3–Rh(s)": [2.04, 2.13]}, "own_bonds_Å": {"C1–H2": 1.1, "C3–H4": 1.1, "C3–H5": 1.1}, "bader_charge_e": -0.34, "bader_charges_e": {"C1": -0.27, "H2": 0.09, "C3": -0.28, "H4": 0.06, "H5": 0.05}, "work_function_eV": {"clean": 5.37, "with_it": 5.0}, "d_band_centre_of_the_bonded_atoms_when_clean_eV": -1.69, "largest_move_of_a_slab_atom_Å": 0.2, "wavenumbers_cm-1": "373i 179 299 446 503 558 608 690 751 802 896 1281 2899 2987 2990", "structure_Å": "C1 0.00 0.00 1.46; H2 0.39 0.07 2.48; C3 -1.64 -1.11 1.68; H4 -1.96 -0.17 2.16; H5 -1.52 -1.92 2.41; Rh(s) -0.16 -1.44 0.18; Rh(s) -0.19 1.35 0.12; Rh(s) -2.88 -1.38 0.08"}}, "run_times": ["a search for a fragment's poses with the learned potential PET-MAD (85 atoms): 205 s on 16 vCPUs (AMD EPYC).", "a search for a step's saddles with the learned potential PET-MAD (85 atoms): 1,438 s on 16 vCPUs (Intel Xeon).", "rev-vdW-DF2 search for a saddle and its ends in our DFT code, with the learned potential PET-MAD choosing the steps (85 atoms): 559 s on 16 vCPUs (AMD EPYC).", "rev-vdW-DF2 relaxation of a slab in our DFT code (80 atoms): 67 s on 16 vCPUs (Intel Xeon).", "rev-vdW-DF2 single point on a slab in our DFT code, with a search for lower electronic states, 3 runs (80 to 85 atoms): 26 to 659 s each on 16 vCPUs (AMD EPYC, Intel Xeon).", "r²SCAN+rVV10 single point on a slab in our DFT code, with a search for lower electronic states, 2 runs (80 to 85 atoms): 197 to 309 s each on 16 vCPUs (AMD EPYC, Intel Xeon).", "optB88-vdW single point on a slab in our DFT code, with a search for lower electronic states, 2 runs (80 to 85 atoms): 98 to 162 s each on 16 vCPUs (Intel Xeon).", "RPBE single point on a slab in our DFT code, with a search for lower electronic states, 2 runs (80 to 85 atoms): 41 to 90 s each on 16 vCPUs (Intel Xeon).", "searches for saddles and their ends with a learned potential, and not DFT (85 atoms): 14 s on one shared H100.", "rev-vdW-DF2 force constants of an adsorbate by finite differences in our DFT code (85 atoms): 715 s on 16 vCPUs (Intel Xeon)."]}